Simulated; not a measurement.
{"formula": "SrPt2Al", "space_group": "Pnma", "property": "electric field gradients and quadrupole couplings", "method": {"name": "r²SCAN", "program": "dft", "known_error": "These runs use's own PAW data, which differ from the ground state's."}, "notes": ["The gradients are for atoms at rest. Vzz is the tensor's principal value of largest size. A coupling is the size of eQVzz/h, for the isotope's tabulated quadrupole moment Q (Stone, IAEA, INDC(NDS)-0833, 2021). A site's number counts its element's sites in the structure's order.", "Spin–orbit coupling is left out, which can move the gradients at and beside Pt. In our tests it moved some heavy elements' by next to nothing, and Bi's in Bi₂Se₃ by over half."], "caution": "Some of these results are doubtful; see the notes after them.", "structure": {"cell": {"a": 7.505, "b": 4.288, "c": 10.552}, "sites": [["Sr", "4c", 0.1398, 0.25, 0.1296], ["Pt", "4c", 0.1607, 0.25, 0.8058], ["Pt", "4c", 0.193, 0.25, 0.4276], ["Al", "4c", 0.4847, 0.25, 0.8929]], "relaxed_in": "r²SCAN", "starting_structure": "a calculated one from the Alexandria database"}, "values": {"sites": {"Sr": {"Vzz_1e21_V_per_m2": -1.88, "asymmetry": 0.7, "isotope": "87Sr", "quadrupole_coupling_size_MHz": 13.8, "highest_NQR_line_MHz": 2.21}, "Pt1": {"Vzz_1e21_V_per_m2": 20.2, "asymmetry": 0.79, "Vzz_axis": "at 82° to its shortest bond (to Al)"}, "Pt2": {"Vzz_1e21_V_per_m2": 19.3, "asymmetry": 0.93, "Vzz_axis": "at 86° to its shortest bond (to Al)"}, "Al": {"Vzz_1e21_V_per_m2": 1.45, "asymmetry": 0.41, "isotope": "27Al", "quadrupole_coupling_size_MHz": 5.13, "highest_NQR_line_MHz": 1.49}}}, "ground_state": {"method": "r²SCAN", "program": "dft", "energy_above_hull_meV_per_atom": 41, "magnetic_order": "none"}, "notes_on_the_results": {"notes": ["By Löwdin's projections in the DFT code, Pt1's d orbitals hold 9.17 electrons, and dxy + dx²−y² − (dxz + dyz)/2 − dz² is −0.10, with z along the axis of Vzz; Pt2's d orbitals hold 9.14 electrons, and dxy + dx²−y² − (dxz + dyz)/2 − dz² is −0.14, with z along the axis of Vzz. These counts move charge from anions to cations, so they compare only between sites with like neighbours, and to about 0.03 electron. A positive imbalance makes Vzz more positive, but uneven p orbitals, which aren't counted, often outweigh it.", "The gradient at Pt1 and Pt2 is what is left of large parts that cancel.", "At Sr and Al, a coarser mesh of k-points may change the gradient by up to a quarter, or by 0.04 × 10²¹ V/m² where it is small.", "We haven't compared a gradient at Pt1 and Pt2 with measurement, so the known error doesn't cover it.", "Where the asymmetry is near 1, Vzz's sign and axis say little.", "The remaining notes are on the crystal's structure and ground state.", "Another structure of this formula, one built by analogy with a form of SrPdPt₂, in space group R-3m, lies 35 meV per atom below the crystal."]}, "run_times": {"this_property": ["r²SCAN single point with electric field gradients (16 atoms, 560 k-points): 3.6 min on 4 vCPUs (Intel Xeon).", "r²SCAN single point with electric field gradients on a coarser k-mesh as a check (16 atoms, 270 k-points): 77 s on 4 vCPUs (Intel Xeon).", "r²SCAN single point (16 atoms, 270 k-points): 32 s on 16 vCPUs (Intel Xeon).", "Together these used 28 vCPU-minutes."]}}